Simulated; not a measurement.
{"formula": "SrRuSn3", "space_group": "I4mm", "property": "Mössbauer parameters", "of": {"nucleus": "119Sn"}, "method": {"name": "r²SCAN", "program": "dft", "known_error": "In our tests its isomer shifts missed 27 measured ones by 0.12 mm/s on average, and its splittings were typically a quarter off, and too large for tin(II)."}, "notes": ["The parameters are for atoms at rest. Velocities are for the γ ray of 23.87 keV. The splitting has the sign of eQVzz, for the excited level's tabulated quadrupole moment Q of −132 mb (Stone, IAEA, INDC(NDS)-0833, 2021). A site's number counts its element's sites in the structure's order.", "The isomer shift is against CaSnO₃ or SnO₂, from the density at the nucleus by a straight line that is fitted to the measured shifts of 27 sites. How well it ranks similar crystals hasn't been tested.", "Spin–orbit coupling is left out, which can move the gradients at and beside Sn. In our tests it moved some heavy elements' by next to nothing, and Bi's in Bi₂Se₃ by over half."], "structure": {"cell": {"a": 4.833, "c": 11.097}, "sites": [["Sr", "2a", 0, 0, 0], ["Ru", "2a", 0, 0, 0.3418], ["Sn", "2a", 0, 0, 0.5694], ["Sn", "4b", 0, 0.5, 0.2511]], "relaxed_in": "r²SCAN", "starting_structure": "a calculated one from the Alexandria database"}, "values": {"sites": {"Sn1": {"isomer_shift_mm_per_s": 2.19, "quadrupole_splitting_mm_per_s": 1.22, "Vzz_1e21_V_per_m2": -14.7, "asymmetry": 0, "Vzz_axis": "along c (towards a neighbouring Ru)"}, "Sn2": {"isomer_shift_mm_per_s": 2.08, "quadrupole_splitting_mm_per_s": -2.47, "Vzz_1e21_V_per_m2": 28.4, "asymmetry": 0.56, "Vzz_axis": "at right angles to c"}}, "mean_isomer_shift_mm_per_s": 2.12}, "ground_state": {"method": "r²SCAN", "program": "dft", "energy_above_hull_meV_per_atom": 50, "magnetic_order": "none"}, "notes_on_the_results": {"notes": ["By Löwdin's projections, Sn1's valence shell holds 1.41 s and 2.64 p electrons, of which the p orbital along the axis of Vzz holds 0.90 electrons, and the two across it 0.87 each on average; Sn2's valence shell holds 1.40 s and 2.57 p electrons, of which the p orbital along the axis of Vzz holds 0.68 electrons, and the two across it 0.94 each on average. These counts move charge from anions to cations, so they compare only between sites with like neighbours, and to about 0.03 electron. In our tests such counts followed large changes of a gradient, but not always those of about 10%. In a few test crystals an s electron was worth about +3.6 mm/s of shift, and a p electron −0.4.", "The remaining notes are on the crystal's structure and ground state.", "Another structure of this formula, one built by analogy with a form of PrRuSn₃, in space group Pm-3n, lies 50 meV per atom below the crystal."]}, "run_times": {"this_property": ["r²SCAN single point with electric field gradients, 2 runs (5 atoms): 23 s (1,600 k-points) and 69 s (3,200 k-points) on 4 vCPUs.", "r²SCAN single point (5 atoms, 800 k-points): 22 s on 4 vCPUs (AMD EPYC).", "Together these used 7.6 vCPU-minutes."]}}